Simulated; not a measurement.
{"formula": "C36H36Fe2O2S2Sn", "space_group": "P1", "property": "Bader charges", "method": {"name": "r²SCAN+rVV10, with Bader's analysis of the density", "program": "our DFT code", "known_error": "In our tests on over 100 crystals, our DFT code's and VASP's mean charges of an element differed by 0.01 e in the median, and by about 0.3 e at most, in perchlorates, where our DFT code's match a calculation with all the electrons."}, "notes": ["Sites are numbered by element in the order of the structure's list, and are given only where an element's atoms differ by 0.05 e or more.", "A Bader charge is not an oxidation state: in a salt it's usually smaller, and in an alloy it also counts how the atoms share the space.", "Our own script averages the atoms' charges, and gives any maximum of the density on a bond between two like atoms of a non-metal or metalloid to those atoms.", "The values leave out spin–orbit coupling.", "The remaining notes are on the crystal's structure and ground state.", "In a crystal of molecules, the gap in r²SCAN+rVV10 was typically 35 to 45% narrower than by G₀W₀ in our tests."], "structure": {"cell": {"a": 7.497, "b": 10.729, "c": 10.691, "alpha": 64.36, "beta": 83.87, "gamma": 76.55}, "sites": [["Fe", "1a", -0.007, 0.0041, -0.0013], ["Fe", "1a", 0.3901, 0.1693, 0.3728], ["Sn", "1a", 0.1798, 0.2353, 0.681], ["H", "1a", 0.009, 0.1982, 0.4086], ["H", "1a", 0.1229, 0.5743, 0.8835], ["H", "1a", 0.1021, 0.7131, 0.0744], ["H", "1a", 0.1437, 0.378, 0.1713], ["H", "1a", 0.1693, 0.4653, 0.731], ["H", "1a", 0.188, 0.3123, 0.8911], ["H", "1a", 0.2218, 0.9374, 0.4774], ["H", "1a", 0.2555, 0.8307, 0.204], ["H", "1a", 0.3207, 0.0775, 0.0141], ["H", "1a", 0.3294, 0.593, 0.5651], ["H", "1a", 0.3846, 0.3483, 0.7836], ["H", "1a", 0.4365, 0.2253, 0.092], ["H", "1a", 0.4469, 0.5155, 0.9027], ["H", "1a", 0.4266, 0.5202, 0.0661], ["H", "1a", 0.4812, 0.9548, 0.2812], ["H", "1a", 0.462, 0.7803, 0.8978], ["H", "1a", 0.5061, 0.9735, 0.6335], ["H", "1a", 0.5496, 0.6917, 0.633], ["H", "1a", 0.5905, 0.3848, 0.0399], ["H", "1a", 0.6835, 0.3072, 0.2642], ["H", "1a", 0.6824, 0.5761, 0.2265], ["H", "1a", 0.6772, 0.1223, 0.8299], ["H", "1a", 0.6746, 0.892, 0.0743], ["H", "1a", 0.6863, 0.9352, 0.8028], ["H", "1a", 0.7562, 0.0278, 0.4254], ["H", "1a", 0.8249, 0.8024, 0.5682], ["H", "1a", 0.8151, 0.3552, 0.6451], ["H", "1a", 0.8451, 0.2966, 0.8701], ["H", "1a", 0.8409, 0.9279, 0.2636], ["H", "1a", 0.8589, 0.1988, 0.6173], ["H", "1a", 0.8988, 0.4173, 0.9866], ["H", "1a", 0.905, 0.6708, 0.2975], ["H", "1a", 0.9159, 0.3583, 0.4876], ["H", "1a", 0.9685, 0.6365, 0.6065], ["H", "1a", 0.9507, 0.1749, 0.1389], ["H", "1a", 0.9864, 0.7736, 0.443], ["C", "1a", 0.1236, 0.1701, 0.3491], ["C", "1a", 0.1329, 0.9083, 0.8826], ["C", "1a", 0.1475, 0.8121, 0.0269], ["C", "1a", 0.1951, 0.2652, 0.2234], ["C", "1a", 0.2056, 0.0302, 0.8584], ["C", "1a", 0.237, 0.355, 0.784], ["C", "1a", 0.2338, 0.0318, 0.3846], ["C", "1a", 0.2304, 0.8732, 0.094], ["C", "1a", 0.2654, 0.0051, 0.9918], ["C", "1a", 0.3497, 0.1849, 0.1814], ["C", "1a", 0.3731, 0.0411, 0.2812], ["C", "1a", 0.3998, 0.2074, 0.5436], ["C", "1a", 0.4573, 0.6076, 0.5088], ["C", "1a", 0.4593, 0.3146, 0.4201], ["C", "1a", 0.4984, 0.5712, 0.3977], ["C", "1a", 0.5204, 0.0771, 0.5566], ["C", "1a", 0.5252, 0.4964, 0.9923], ["C", "1a", 0.5821, 0.6632, 0.546], ["C", "1a", 0.6116, 0.2528, 0.3584], ["C", "1a", 0.6067, 0.7346, 0.8977], ["C", "1a", 0.6506, 0.1049, 0.4451], ["C", "1a", 0.6554, 0.5986, 0.3175], ["C", "1a", 0.6641, 0.5879, 0.9467], ["C", "1a", 0.7314, 0.1038, 0.9275], ["C", "1a", 0.7471, 0.6824, 0.4733], ["C", "1a", 0.7297, 0.9829, 0.0564], ["C", "1a", 0.7321, 0.8216, 0.8438], ["C", "1a", 0.7792, 0.6534, 0.3563], ["C", "1a", 0.8204, 0.1969, 0.9486], ["C", "1a", 0.8169, 1.0023, 0.1569], ["C", "1a", 0.8515, 0.531, 0.946], ["C", "1a", 0.8736, 0.1342, 0.0906], ["C", "1a", 0.8884, 0.728, 0.5238], ["C", "1a", 0.9093, 0.2929, 0.5983], ["C", "1a", 0.9168, 0.7629, 0.8382], ["C", "1a", 0.9784, 0.6177, 0.8905], ["O", "1a", 0.1767, 0.4963, 0.444], ["O", "1a", 0.2386, 0.7853, 0.7138], ["S", "1a", 0.0725, 0.8764, 0.7457], ["S", "1a", 0.3418, 0.4943, 0.3516]], "relaxed_in": "r²SCAN+rVV10", "starting_structure": "a measured one from the Crystallography Open Database"}, "values": {"mean_charges_e": {"Fe": 0.84, "Sn": 1.71, "H": 0.06, "C": -0.16, "O": -1.33, "S": 1.35}, "charges_of_unlike_sites_e": {"H1": 0.09, "H2": 0.08, "H3": 0.08, "H4": 0.07, "H5": 0.02, "H6": 0.01, "H7": 0.12, "H8": 0.08, "H9": 0.08, "H10": 0.09, "H11": 0.02, "H12": 0.08, "H13": 0.04, "H14": 0.03, "H15": 0.08, "H16": 0.09, "H17": 0.09, "H18": 0.08, "H19": 0.02, "H20": 0.08, "H21": 0.05, "H22": 0.07, "H23": 0.09, "H24": 0.06, "H25": 0.08, "H26": 0.02, "H27": 0.02, "H28": 0.07, "H29": 0.07, "H30": 0.02, "H31": 0.04, "H32": 0.06, "H33": 0.05, "H34": 0.04, "H35": 0.09, "H36": 0.02, "C1": -0.16, "C2": -0.33, "C3": -0.15, "C4": -0.17, "C5": -0.46, "C6": -0.44, "C7": -0.16, "C8": -0.14, "C9": -0.15, "C10": -0.16, "C11": -0.15, "C12": -0.44, "C13": -0.02, "C14": -0.32, "C15": -0.22, "C16": -0.15, "C17": -0.03, "C18": -0.04, "C19": -0.14, "C20": -0.03, "C21": -0.14, "C22": -0.04, "C23": -0.02, "C24": -0.15, "C25": -0.01, "C26": -0.15, "C27": -0.03, "C28": -0.02, "C29": -0.16, "C30": -0.14, "C31": -0.05, "C32": -0.16, "C33": -0.01, "C34": -0.44, "C35": -0.21, "C36": -0.03}, "mean_basin_volumes_Å3": {"Fe": 10.1, "Sn": 17.0, "H": 6.6, "C": 11.1, "O": 18.0, "S": 16.8}}, "ground_state": {"method": "r²SCAN+rVV10", "program": "our DFT code", "energy_above_hull_meV_per_atom": 241, "magnetic_order": "none"}, "run_times": {"this_property": ["Our DFT code, r²SCAN+rVV10 single point with Bader charges (79 atoms, 60 k-points): 1.7 min on 16 vCPUs (AMD EPYC)."]}}